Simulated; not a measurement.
{"formula": "GdTmH2Cl4", "space_group": "P-6m2", "property": "relaxed structure and formation energy", "method": {"name": "r²SCAN+rVV10", "program": "our DFT code", "known_error": "On layered crystals in our tests, it missed measured formation enthalpies by 0.08 eV per atom and volumes by 1.9% on average. Its competing phases and elements may have used any of our builds. Put on one zero, their energies agreed within 0.13 meV per atom in nine of ten, but about one magnetic run in fifty ended in another state."}, "notes": ["A learned potential took the relaxation's first steps, and DFT finished it. No distortion of lower symmetry was looked for, except any that an order of spins or orbitals brings, so the crystal may be unstable against one.", "The hull is built from a list of measured and predicted phases of these elements, in the same method. Most of those were relaxed by a learned potential and then loosely by DFT, which in a few left the potential's cell as it was.", "The formation energy leaves out zero-point energy, which matters with so much hydrogen.", "A label such as H1 counts that element's sites, in the structure's order.", "Our list of phases has no other structure of this formula, so none was compared.", "Tm is calculated as trivalent, with its 4f electrons held in the core, so their moment and levels are left out. Its PAW file is pslibrary's, regenerated with an added f projector that was set by agreement with VASP.", "Holding 4f in the core leaves false steps in formation energy from one lanthanide to the next. The energy above the hull mostly cancels these steps. A frozen 4f shell overstates the lanthanides' contraction. In our r²SCAN tests against measured cells, insulators' volumes were typically 2% too large with Pr or Nd and 1 to 2% too small with Dy to Tm, against 0.5% too large with Y, La or Lu. Tm's empty 4f level may really lie below the conduction band, and narrow the gap.", "Its gap is called direct or indirect in the zone of the magnetic cell, which is twice as large as the crystal's primitive cell and folds its bands.", "The gap in r²SCAN+rVV10 is usually too narrow, unless a real 4f level lies inside it.", "r²SCAN+rVV10 can choose the wrong magnetic order, or give one to a crystal that really has none."], "structure": {"cell": {"a": 3.712, "c": 12.933}, "sites": [["Gd", "1a", 0, 0, 0], ["Tm", "1b", 0, 0, 0.5], ["H", "1c", "1/3", "2/3", 0], ["H", "1f", "2/3", "1/3", 0.5], ["Cl", "2h", "1/3", "2/3", 0.3675], ["Cl", "2i", "2/3", "1/3", 0.1379]], "relaxed_in": "r²SCAN+rVV10", "before_relaxation": {"source": "a calculated one from the Open Quantum Materials Database", "space_group": "P-6m2", "cell": {"a": 3.732, "c": 13.319}, "sites": [["Gd", "1a", 0, 0, 0], ["Tm", "1b", 0, 0, 0.5], ["H", "1c", "1/3", "2/3", 0], ["H", "1f", "2/3", "1/3", 0.5], ["Cl", "2h", "1/3", "2/3", 0.3712], ["Cl", "2i", "2/3", "1/3", 0.1334]]}}, "values": {"formation_energy_eV_per_atom": -2.095, "energy_above_hull_meV_per_atom": 6, "band_gap_eV": 3.73, "gap_is_direct": false, "least_direct_gap_eV": 3.83, "density_g_per_cm3": 5.06, "volume_Å3_per_atom": 19.29, "magnetic_order_without_the_4f_moments_of_Tm": "antiferromagnetic", "kind_of_order_is_decided_in_this_method": true, "net_moment_without_the_4f_moments_of_Tm_μB_per_formula_unit": 0.0, "dimensions_of_bonding": 2, "is_polar": false, "nearest_neighbours_Å": {"Gd–H": 2.14, "Tm–H": 2.14, "Tm–Cl": 2.74, "Gd–Cl": 2.79}, "neighbours": {"Gd": "3 H at 2.14 Å and 6 Cl at 2.79 Å", "Tm": "3 H at 2.14 Å and 6 Cl at 2.74 Å", "H1": "3 Gd at 2.14 Å", "H2": "3 Tm at 2.14 Å", "Cl1": "3 Tm at 2.74 Å", "Cl2": "3 Gd at 2.79 Å"}, "shortest_distances_of_other_pairs_Å": {"Gd–Gd": 3.71, "Tm–Tm": 3.71}, "lowest_mixture_of_other_formulas": [{"formula": "GdHCl2", "space_group": "P6_3/mmc", "share_of_atoms": 0.5, "formation_energy_eV_per_atom": -2.084, "structure_is_from": "OQMD"}, {"formula": "TmHCl2", "space_group": "P6_3/mmc", "share_of_atoms": 0.5, "formation_energy_eV_per_atom": -2.117, "structure_is_from": "OQMD"}], "energy_above_that_mixture_meV_per_atom": 6}, "notes_on_the_results": {"notes": ["Through its 3 H and 6 Cl, Gd shares faces with 6 Gd. Through its 3 H and 6 Cl, Tm shares faces with 6 Tm.", "The strongest bonds, judged by their lengths, form layers, and the shortest contact between those is Cl–Cl at 3.66 Å.", "The formation energy is relative to ferromagnetic hcp Gd, hcp Tm (taken without spin, though weak 5d moments would lower that metal by about 25 meV per atom in r²SCAN with 4f frozen), H₂ molecules and Cl₂ molecules."]}, "run_times": {"relaxation_and_ground_state": ["The learned potential PET-OMat, first guess at the structure, which DFT may not use (8 atoms): 12 s on 4 vCPUs (Intel Xeon).", "Our DFT code, r²SCAN+rVV10 single point, 6 runs (spin-polarised): from 11 s (8 atoms, 72 k-points, light settings) to 32 s (16 atoms, 36 k-points, light settings) on 4 vCPUs (Intel Xeon), summing to 1.9 min.", "Our DFT code, r²SCAN+rVV10 single point, 2 runs (32 atoms, 24 k-points, spin-polarised, light settings): 17 to 32 s each on 16 vCPUs (Intel Xeon).", "Our DFT code, r²SCAN+rVV10 relaxation, 2 runs (8 atoms, 72 k-points, spin-polarised): 17 s (2 steps) and 38 s (7 steps) on 4 vCPUs (Intel Xeon).", "Our DFT code, r²SCAN+rVV10 relaxation, 3 runs (spin-polarised, 2 steps): from 11 s (8 atoms, 300 k-points) to 49 s (16 atoms, 200 k-points) on 16 vCPUs (Intel Xeon), summing to 76 s.", "Our DFT code, r²SCAN+rVV10 single point with band energies, 3 runs (16 atoms, 200 k-points, spin-polarised): from 30 s (bands at 11 k-points) to 53 s (bands at 62 k-points) on 16 vCPUs (Intel Xeon), summing to 2.2 min.", "Together these used 80 vCPU-minutes."]}}